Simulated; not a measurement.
{"material": "Pmn2₁ WTe₂(001) on Pm-3n Nb₃Ge(111)", "family": "joints between two conductors", "design": {"substrate": "Nb3Ge", "film": "WTe2", "fit": 1}, "method": "One abrupt interface between two stoichiometric slabs in vacuum, at 0 K, with the film strained to the substrate. Indices are on the axes of each space group's standard setting. Each crystal was relaxed beforehand in r²SCAN+rVV10 in VASP. The learned potential PET-MAD ranked its faces and endings, and with D3 chose the arrangement, and but for magnetic metals and some other magnets set the film's thinning and inner displacements and each slab's far face, which DFT holds as they are. r²SCAN+rVV10 in our DFT code (PAW, 480 eV, dipole correction) relaxed up to 6 Å on each side of the interface, and the same atoms of each slab alone, for up to three pairs of endings. The values are those of the pair with the highest work of separation less the cost of its two cuts, which is the potential's less what the bare slabs gain in DFT.", "check_against_measurements": {"summary": "The works were compared with published values for 30 pairs. The 6 pairs of solid elements, whose values rest on estimated surface energies, were 0.27 J/m² off (root mean square), but the 24 of a metal on a carbide, nitride or boride, mostly measured as liquid drops and then raised by 28% (the median by which the solid metals' calculated surface energies exceed their liquids' measured surface tensions), were 1.3 J/m² too high on average, and their differences hardly beat predicting none (1.15 against 1.26 J/m²). The work functions of 41 faces, nearly all of elements, were 0.31 eV off, and 0.11 eV too low on average. Works between other compounds, and the distance, are unchecked. About a fifth of the library was added after this comparison: most of its magnets, ordered alloys and semimetals, every crystal of over 24 atoms, and those with Pr, Nd or a noble gas.", "properties": {"work of separation": {"bar": "missed, with an error in a change of 1.18 J/m², against a bar of 0.45 and 1.44 for predicting no change", "least_change_taken_as_resolved": "1.45 J/m²"}, "contact potential": {"bar": "missed, with an error in a change of 0.41 eV, against a bar of 0.30 and 0.82 for predicting no change", "least_change_taken_as_resolved": "0.45 eV"}}}, "warnings": ["Nothing tests how far the two crystals would react in time, or whether this interface could be grown. Other faces, endings or oxygen contents can give very different values."], "caution": "Some of these results are doubtful; see the notes after them.", "substrate": {"formula": "Nb3Ge", "space_group": "Pm-3n", "lattice_lengths_A": [5.134, 5.134, 5.134], "face": "(111)", "cells_in_the_ending": 1, "outer_planes_before_relaxing": "Nb₃, Ge at 0.7 Å, Nb₃ at 1.5 Å, Ge at 2.2 Å", "on_the_relaxed_bare_face": "each element's outermost atom lies at a depth of 0.0 Å for Nb and 0.7 Å for Ge", "bare_work_function_eV": 3.68}, "film": {"formula": "WTe2", "space_group": "Pmn2_1", "lattice_lengths_A": [3.497, 6.279, 14.387], "face": "(001)", "cells_in_the_ending": 1, "outer_planes_before_relaxing": "Te, Te at 0.6 Å, W₂ at 2.1 Å", "on_the_relaxed_bare_face": "each element's outermost atom lies at a depth of 0.0 Å for Te and 1.9 Å for W", "note": "The lattice lengths are the unstrained crystal's, and the bare levels the strained film's.", "bare_work_function_eV": 4.69}, "fit": "2 cells of WTe₂(001) on 1 of Nb₃Ge(111), with [110] along [10-1], in 45.6 Å² and 56 atoms; the film is strained by +3.8% and +0.1% in the plane and −2.5% along its normal", "values": {"work_of_separation_J_per_m2": 1.86, "shortest_distance_across_A": 2.74, "contact_potential_eV": 1.01}, "standard_errors": {}, "definitions": {"work_of_separation_J_per_m2": "The energy to part the interface into two relaxed slabs, with the film still strained.", "shortest_distance_across_A": "The shortest distance between an atom of the substrate and one of the film.", "contact_potential_eV": "The film's work function less the substrate's, on the bare faces that join."}, "search": ["the learned potential PET-MAD, with D3's dispersion, relaxed 64 placings of 2 pairs of endings, and has a work of separation of 2.17 J/m² for this one", "Nb₃Ge ends, before relaxing and in one cell of its face, in Nb₃, Ge at 0.7 Å, Nb₃ at 1.5 Å, Ge at 2.2 Å", "WTe₂ ends, before relaxing and in one cell of its face, in Te, Te at 0.6 Å, W₂ at 2.1 Å"], "other_endings": ["in the same DFT with Nb₃Ge ending in Ge, Nb₃ at 0.7 Å, Ge at 1.5 Å, Nb₃ at 2.2 Å, which ranks 0.55 J/m² behind: contact potential +0.71 eV and work of separation 1.32 J/m², with a bare work function of 3.98 eV for Nb₃Ge and Te–Nb nearest across (its joined cell's furthest atom, of W, moved 0.42 Å)"], "bonding": "shortest distance across 2.74 Å (Te–Nb, the film's atom first); contacts within 1.17 times their covalent radii and 0.7 Å of both atoms' shortest: Te–Nb 24.1 per nm² at 2.74–3.39 Å", "structure": {"cell_A": [[7.26, 0.0, 0.0], [-3.63, 6.287, 0.0], [0.0, 0.0, 38.4]], "symbols": "Ge Nb Nb Nb Ge Nb Nb Nb Ge Nb Nb Nb Ge Nb Nb Nb Ge Nb Nb Nb Ge Nb Nb Nb Ge Nb Nb Nb Ge Nb Nb Nb Te Te W W Te Te Te Te W W Te Te Te Te W W Te Te Te Te W W Te Te", "substrate_atoms": 32, "positions_from_the_learned_potential_A": [[0.01, 4.2, 7.5], [2.86, 4.65, 8.09], [1.81, 0.16, 8.1], [6.23, 1.49, 8.1], [3.63, 2.1, 8.94], [0.98, 5.76, 9.46], [-1.85, 4.26, 9.46], [0.87, 2.57, 9.46], [0.0, 0.0, 10.28], [2.71, 0.49, 10.96], [5.48, 2.11, 10.96], [2.7, 3.7, 10.96], [0.0, 4.19, 11.7], [0.9, 1.59, 12.45], [1.8, 6.27, 12.45], [-2.7, 4.72, 12.45], [3.63, 2.1, 13.18], [-0.9, 2.6, 13.93], [1.83, 4.21, 13.93], [-0.92, 5.77, 13.93], [0.0, 0.0, 14.66], [4.55, 3.72, 15.38], [1.75, 2.09, 15.39], [4.59, 0.49, 15.37], [-0.0, 4.21, 16.09], [2.69, 4.77, 16.97], [-1.81, 6.22, 16.92], [-0.87, 1.58, 16.98], [3.63, 2.08, 17.23], [0.58, 5.89, 18.33], [-1.75, 3.81, 18.24], [1.13, 2.94, 18.28], [-1.39, 2.75, 30.9], [-3.17, 5.88, 30.29], [-0.98, 4.61, 28.96], [0.02, 1.94, 28.75], [4.03, 3.82, 27.44], [0.43, 3.8, 26.8], [-1.75, 5.14, 23.73], [-0.18, 1.99, 23.39], [4.83, 3.15, 21.93], [-3.23, 6.16, 21.78], [-0.14, 4.1, 20.63], [3.28, 4.24, 19.94], [0.42, 5.89, 30.9], [2.27, 2.74, 30.29], [4.46, 1.47, 28.96], [1.84, 5.08, 28.75], [2.21, 0.67, 27.44], [5.88, 0.65, 26.8], [3.46, 2.05, 23.95], [1.86, 5.14, 23.2], [3.39, 0.32, 21.89], [1.97, 2.62, 21.76], [5.57, 1.09, 20.32], [1.8, 0.67, 19.69]], "relaxed_positions_A": [[0.01, 4.2, 7.5], [2.86, 4.65, 8.09], [1.81, 0.16, 8.1], [6.23, 1.49, 8.1], [3.63, 2.1, 8.94], [0.98, 5.76, 9.46], [-1.85, 4.26, 9.46], [0.87, 2.57, 9.46], [0.0, 0.0, 10.28], [2.71, 0.49, 10.96], [5.48, 2.11, 10.96], [2.7, 3.7, 10.96], [0.0, 4.19, 11.7], [0.9, 1.59, 12.45], [1.8, 6.27, 12.45], [-2.7, 4.72, 12.45], [3.63, 2.1, 13.18], [-0.93, 2.59, 13.95], [1.85, 4.2, 13.94], [-0.92, 5.79, 13.95], [0.01, -0.0, 14.64], [4.55, 3.75, 15.4], [1.72, 2.08, 15.41], [4.6, 0.46, 15.41], [0.0, 4.21, 16.08], [2.66, 4.76, 17.0], [-1.79, 6.2, 16.93], [-0.85, 1.63, 16.94], [3.62, 2.09, 17.26], [0.53, 5.91, 18.39], [-1.74, 3.77, 18.29], [1.13, 2.97, 18.31], [-1.15, 2.61, 30.98], [-2.93, 5.74, 30.36], [-0.74, 4.47, 29.03], [0.26, 1.8, 28.82], [4.27, 3.68, 27.52], [0.68, 3.66, 26.88], [-1.8, 5.16, 23.82], [-0.19, 2.03, 23.4], [4.8, 3.21, 21.97], [-3.23, 6.18, 21.81], [-0.14, 4.09, 20.64], [3.29, 4.29, 19.97], [0.67, 5.75, 30.98], [2.52, 2.6, 30.36], [4.71, 1.33, 29.03], [2.08, 4.94, 28.82], [2.46, 0.53, 27.52], [6.12, 0.51, 26.88], [3.46, 2.03, 23.97], [1.81, 5.15, 23.2], [3.27, 0.28, 21.93], [1.98, 2.64, 21.75], [5.53, 1.1, 20.38], [1.77, 0.7, 19.71]], "largest_force_eV_per_A": 0.06}, "notes_on_the_results": {"warnings": ["WTe₂ has few states at its Fermi level, which its faces, strain or doping can therefore move, and it's calculated without spin–orbit coupling."]}, "run_times": ["structure search with the learned potential PET-MAD and D3 (56 atoms): 176 s on 16 vCPUs (Intel Xeon).", "r²SCAN+rVV10 relaxation of a slab in our DFT code, 5 runs (24 to 56 atoms): 53 to 505 s each on 16 vCPUs (AMD EPYC, Intel Xeon).", "r²SCAN+rVV10 single point of a slab in our DFT code, 2 runs (56 atoms): 154 to 168 s each on 60 vCPUs (AMD EPYC, Intel Xeon).", "r²SCAN+rVV10 single point of a slab in our DFT code, 3 runs (24 to 32 atoms): 104 to 131 s each on 16 vCPUs (Intel Xeon)."]}